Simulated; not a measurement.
{"film": "amorphous In–Ga oxide (In:Ga = 3:1)", "defect": "one added H", "method": "Plane-wave PAW DFT in VASP 6.6.1, with the potentials In_d, Ga_d_GW, Zn, O and H, at 450 eV, in a periodic amorphous cell of about 72 metal atoms, made self-consistent at the one k-point (¼, ¼, ¼). Each run begins with a rough one in PBEsol, which in a charged cell gives a BRMIX warning, as it starts from neutral atoms. Every run is a single point at a structure that r²SCAN relaxed in our DFT code, in a cell that a learned potential had quenched. A defect's structure is a minimum from a search about one site. It needn't be the lowest there, nor its charge the stable one. The cell has one defect for about 100 O, and a uniform background cancels any charge. Its O are matched to the perfect film's by the least movement, which also names any vacant site, and a distance from the defect is from the nearest of that site and its H. The O K edge is the absorption of X-rays by one O's 1s electron, in the dipole approximation, as the mean of three polarisations. The cell is made self-consistent, without spin, with a whole 1s electron or half of one taken from that O and from the cell, in the meta-GGA r²SCAN or LAK. With that density held, the empty levels are found at four special k-points. A line's energy is its level, plus the cost in total energy of the whole hole in the same functional, plus one constant for each method, which puts crystalline ZnO's highest peak at 537.6 eV, the median of seven published spectra, which span 1.1 eV. Lines are Gaussians, 1 eV wide at half height, and there are no vibrations or excitations of a second electron. Everything is for 528 to 548 eV. The edge is where the cross-section first reaches 0.25 Mb, the mean energy is weighted by it, and a peak is a maximum that stands out by 3% of the highest. An initial-state shift is the depth of r²SCAN's 1s level with no hole, less the mean in the perfect cell. For that, the levels of the half of the atoms that lie furthest from the defect are aligned with the perfect cell's. The O is the hydroxyl's, or at a vacancy the one within 4 Å whose level the vacancy changes most, up or down. It's compared with the O at the same site of the perfect film. A film's spectrum would be the mean over all its O. The initial-state shifts aren't corrected for the charged defect's periodic images or background. In, Ga and Zn count as bonded to O within 2.65, 2.35 and 2.5 Å, and to H within 2.45, 2.2 and 2.25, and H to O within 1.3.", "film's_making": "The film is modelled by 8 cubic, periodic and stoichiometric cells of 180 atoms, with no surface and no hydrogen of their own. A learned potential cooled each from a melt, at 10 K/ps from 1,900 to 700 K, at no pressure. r²SCAN relaxed the cells to zero pressure, though a cube keeps a shear stress of about 1 GPa, and aged them: it put a vacancy (neutral, and +2) or a proton at each O, or a hydride beside each metal atom, relaxed, undid that and relaxed again, and kept any form that was over 0.04 eV lower with no O–O or metal–metal bond. A wider search can still find lower ones. A sputtered or ALD film isn't made so, and its structure may differ.", "known_errors": "At three sites in r²SCAN with a whole hole, a 3×3×3 mesh in place of the four k-points changed the cross-section by 1% on average, and moved the edge and peaks by at most 0.1 eV, though a faint peak can come or go. No larger cell was tried, and no second code has repeated a spectrum.", "lab_check": "Six measured peaks of crystalline β-Ga₂O₃, In₂O₃ and Mg(OH)₂ were compared with our nearest ones. On the scale that we had fixed beforehand, from the highest peaks of ZnO and MgO, r²SCAN's with a whole hole were 1.0 eV off on average, or 30% of the peaks' spacing, which misses our bar of 15%. That matched different peaks of MgO, so after seeing the spectra we set the scale here on ZnO alone. On it the miss is 0.5 eV (15%) with a whole hole in either functional, which is no fresh test. Half a hole does as well on the oxides, but gives no separate first peak in the hydroxide. The heights weren't checked, and we found no measured spectrum of a film like these or of a defect.", "series": "O K edges: added H atoms in amorphous In–Ga oxide (In:Ga = 3:1)", "cell": {"name": "cell 3, site 144", "atoms_with_no_defect": "In54 Ga18 O108", "side_Å": 13.35, "film's_density_g/cm³": 6.51}, "charge": "+1", "hydrogen_is": "a hydroxyl", "atoms_within_4_Å_of_the_defect_or_described_below,_by_their_numbers_in_this_cell,_xyz_in_Å": "H 180: 0.00 0.00 0.00; O 163: -0.61 0.79 -0.13; O 90: 0.61 -1.60 0.00; In 50: -1.76 -0.27 -1.76; In 40: 0.58 2.58 -0.44; O 145: -2.41 -1.25 0.12; In 31: -2.27 0.48 1.43; O 177: -0.65 -0.87 2.60; Ga 61: 0.75 -1.98 1.89; Ga 59: 1.99 -1.77 -1.22; O 86: 1.97 2.03 1.00; O 162: 2.08 -0.55 2.10; In 1: 0.65 0.86 2.97; In 15: -1.17 -3.01 -0.30; O 112: -1.01 1.15 -2.99; O 131: 3.23 -0.32 -0.99; O 175: -1.32 -2.19 -2.23; O 100: -1.20 1.89 2.59; O 144: 1.60 1.99 -2.28; O 74: 1.45 -1.51 -2.96; In 22: 3.73 0.66 1.12; O 80: -0.15 -3.66 1.49", "about_this_form": ["The film doesn't go back once this defect is undone, so its changes include a lasting rearrangement."], "O": "atom 163", "is": "a hydroxyl's O", "neighbours_(and_how_many_O_each_metal_has)": "In at 2.18 Å (5 O), In at 2.25 Å (5 O), In at 2.29 Å (6 O); H at 1.007 Å", "from_the_defect_Å": 1.01, "in_the_perfect_film": "In at 2.07 Å (5 O), In at 2.10 Å (5 O), In at 2.43 Å (6 O), In at 2.43 Å (6 O)", "moved_from_there_Å": 0.98, "initial-state_shift_in_r²SCAN_eV": 1.16, "of_which_the_change_from_the_perfect_film_eV": 0.99, "absorption_in_the_perfect_film": {"cross-section_in_Mb_at_every_0.5_eV_from_528_eV": {"r²SCAN, whole hole": "0.00 0.00 0.00 0.00 0.01 0.05 0.12 0.26 0.57 0.99 1.21 1.07 0.80 0.65 0.71 0.73 0.65 0.60 0.56 0.53 0.58 0.63 0.61 0.56 0.51 0.50 0.47 0.38 0.30 0.33 0.37 0.35 0.29 0.25 0.24 0.23 0.23 0.26 0.33 0.38 0.42", "r²SCAN, half a hole": "0.00 0.00 0.00 0.01 0.03 0.08 0.16 0.32 0.59 0.93 1.22 1.21 0.90 0.79 0.93 0.89 0.78 0.74 0.67 0.68 0.74 0.78 0.80 0.73 0.66 0.62 0.55 0.44 0.42 0.48 0.46 0.38 0.32 0.29 0.26 0.25 0.26 0.31 0.37 0.41 0.47", "LAK, whole hole": "0.00 0.00 0.00 0.00 0.02 0.06 0.13 0.28 0.60 0.99 1.15 1.02 0.81 0.70 0.71 0.66 0.61 0.58 0.53 0.50 0.56 0.60 0.58 0.53 0.49 0.48 0.46 0.37 0.30 0.31 0.36 0.35 0.29 0.26 0.24 0.23 0.23 0.27 0.34 0.38 0.42"}, "peaks_in_eV_(and_Mb)": {"r²SCAN, whole hole": "533.0 (1.21), 535.3 (0.74), 538.4 (0.63), 543.1 (0.37)", "r²SCAN, half a hole": "533.2 (1.27), 535.1 (0.95), 538.8 (0.80), 542.7 (0.48)", "LAK, whole hole": "532.9 (1.15), 538.4 (0.60), 543.2 (0.37)"}, "edge_eV": {"r²SCAN, whole hole": 531.48, "r²SCAN, half a hole": 531.33, "LAK, whole hole": 531.43}, "mean_energy_eV": {"r²SCAN, whole hole": 537.87, "r²SCAN, half a hole": 537.96, "LAK, whole hole": 537.87}}, "absorption_with_the_defect": {"cross-section_in_Mb_at_every_0.5_eV_from_528_eV": {"r²SCAN, whole hole": "0.00 0.00 0.00 0.00 0.00 0.00 0.00 0.00 0.01 0.04 0.13 0.33 0.61 0.73 0.68 0.75 0.89 0.91 1.02 1.22 1.23 1.05 0.91 0.89 0.95 0.88 0.69 0.54 0.49 0.49 0.45 0.40 0.38 0.34 0.32 0.32 0.32 0.32 0.34 0.38 0.36", "r²SCAN, half a hole": "0.00 0.00 0.00 0.00 0.00 0.00 0.00 0.01 0.04 0.09 0.19 0.38 0.57 0.60 0.60 0.67 0.74 0.76 0.84 0.97 1.03 0.96 0.85 0.89 1.17 1.37 1.18 0.95 0.85 0.77 0.64 0.57 0.52 0.47 0.43 0.40 0.39 0.40 0.45 0.45 0.39", "LAK, whole hole": "0.00 0.00 0.00 0.00 0.00 0.00 0.00 0.00 0.01 0.04 0.11 0.28 0.55 0.71 0.71 0.79 0.94 0.96 1.04 1.19 1.20 1.03 0.88 0.83 0.88 0.84 0.69 0.55 0.47 0.47 0.46 0.40 0.38 0.35 0.31 0.32 0.32 0.32 0.33 0.38 0.37"}, "peaks_in_eV_(and_Mb)": {"r²SCAN, whole hole": "534.5 (0.73), 537.8 (1.26), 540.1 (0.96)", "r²SCAN, half a hole": "537.9 (1.03), 540.5 (1.37), 547.2 (0.46)", "LAK, whole hole": "537.7 (1.23), 540.1 (0.88)"}, "edge_eV": {"r²SCAN, whole hole": 533.33, "r²SCAN, half a hole": 533.17, "LAK, whole hole": 533.43}, "mean_energy_eV": {"r²SCAN, whole hole": 539.37, "r²SCAN, half a hole": 539.98, "LAK, whole hole": 539.38}}, "change_from_the_perfect_film_eV": {"edge": {"r²SCAN, whole hole": 1.86, "r²SCAN, half a hole": 1.85, "LAK, whole hole": 2.0}, "mean energy": {"r²SCAN, whole hole": 1.5, "r²SCAN, half a hole": 2.02, "LAK, whole hole": 1.51}}, "run_times": ["r²SCAN ground state, with core levels and field gradients, in VASP, 2 runs (180 to 181 atoms): 660 to 673 s each on 16 vCPUs (AMD EPYC, Intel Xeon).", "r²SCAN single point with a core hole, and its absorption at that density, in VASP, 2 runs (180 to 181 atoms): 2,291 to 3,698 s each on 16 vCPUs (AMD EPYC).", "r²SCAN single point with half a core hole, and its absorption at that density, in VASP, 2 runs (180 to 181 atoms): 1,977 to 2,826 s each on 16 vCPUs (AMD EPYC, Intel Xeon).", "LAK single point with a core hole, and its absorption at that density, in VASP, 2 runs (180 to 181 atoms): 2,790 to 2,904 s each on 16 vCPUs (AMD EPYC).", "LAK ground state, with core levels and field gradients, in VASP, 2 runs (180 to 181 atoms): 690 to 1,078 s each on 16 vCPUs (AMD EPYC)."]}